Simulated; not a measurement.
{"formula": "Al2GeO5", "space_group": "P-1", "property": "point defect", "of": {"defect": "Mg on Al's site", "site": ["Al", "2i", 0.4484, 0.7083, 0.6974]}, "method": {"name": "HSE06 supercell at one k-point, with the atoms held where r²SCAN left them after a search in PBEsol, and corrected for its size", "program": "VASP 6.6.1, with our DFT code for the band gap and the permittivities, and pydefect 0.10.1 for the correction", "known_error": "Only two deep acceptors' levels were checked, which were 0.06 and 0.13 eV deeper than measured; it binds localised holes less deeply than our study in r²SCAN, by up to 2 eV in the widest gaps."}, "notes": ["Only the nearest neighbours are listed, so longer bonds may be left out.", "The remaining notes are on the crystal's structure and ground state.", "The gap in r²SCAN is typically 20 to 30% too narrow, by our tests."], "caution": "Some of these results are doubtful; see the notes after them.", "values": {"host_band_gap_eV": 6.04, "stable_charges": [0, -1], "further_charges_may_be_stable": true, "transition_levels": [{"charges": "0/-1", "above_valence_band_eV": null, "below_conduction_band_eV": null}]}, "structure": {"cell": {"a": 5.641, "b": 7.262, "c": 8.03, "alpha": 73.91, "beta": 89.86, "gamma": 78.86}, "sites": [["Al", "2i", 0.0446, 0.3177, 0.2971], ["Al", "2i", 0.1409, 0.9025, 0.3898], ["Al", "2i", 0.3392, 0.1078, 0.0885], ["Al", "2i", 0.4484, 0.7083, 0.6974], ["Ge", "2i", 0.2059, 0.7015, 0.066], ["Ge", "2i", 0.309, 0.2944, 0.6679], ["O", "2i", 0.048, 0.2918, 0.0597], ["O", "2i", 0.0583, 0.2833, 0.5475], ["O", "2i", 0.1367, 0.8826, 0.631], ["O", "2i", 0.1639, 0.8989, 0.159], ["O", "2i", 0.2519, 0.5117, 0.7326], ["O", "2i", 0.258, 0.4882, 0.2438], ["O", "2i", 0.3215, 0.1185, 0.3183], ["O", "2i", 0.3732, 0.1029, 0.8625], ["O", "2i", 0.4425, 0.7256, 0.4607], ["O", "2i", 0.4465, 0.7171, 0.9284]], "relaxed_in": "r²SCAN", "starting_structure": "a guess, made by putting other elements into another crystal's structure, and relaxing or resizing it with learned potentials"}, "ground_state": {"method": "r²SCAN", "program": "our DFT code", "energy_above_hull_meV_per_atom": 0, "magnetic_order": "none"}, "notes_on_the_results": {"notes": ["Charges from +1 to −1 were calculated, in a supercell of 96 atoms whose images lie 9.8 Å apart. There, at one mean-value k-point, away from Γ, VASP relaxed twelve defect structures with PBEsol, and then, with r²SCAN, the best at each charge that the defect held. A relaxation stops, often at its first step in the second functional, once it is predicted to gain under 4 meV more in the first or 8 meV in the second, and that gain is counted. One that runs out of steps may have up to 50 meV left. The size correction (after Kumagai and Oba) uses a static permittivity of 8.0 to 9.1 by axis. Of three sites it is on the one that is lowest at a charge of −1, by 0.24 and 0.37 eV in PBEsol. Its other charges were started only there, and on another site its levels may differ. Of the four sites that Al has, only three were calculated.", "VASP then ran HSE06 on two of the defect's structures and on the perfect cell, with the atoms held. Those are the states that were stable in r²SCAN or might become so, and the hybrid hasn't tested any other charge. The valence-band top is the perfect cell's highest level, moved by r²SCAN's step from its k-point to the true top, and the gap of 6.0 eV is HSE06's by our DFT code.", "As the Fermi level rises through the gap, the defect's charge goes from 0 to −1. (0/−1) isn't settled: at a charge of 0, the study in r²SCAN, with self-interaction taken out, traps its hole, and the hybrid binds it less than that study does, and by under 0.6 eV if at all, on a structure from that study. It isn't known whether the defect can turn positive.", "Counting from the valence-band top, the study from r²SCAN's energies, in the same gap, has (0/−1) at 1.31 eV. That study's energy at a charge of 0 isn't plain r²SCAN's, whose self-interaction tends to spread a carrier. The trapped hole's energy is taken from its orbital, as calculated in the same structure without that carrier.", "At a charge of −1, it has 6 O at 1.97 to 2.06 Å, where Al had 6 O at 1.87 to 1.96 Å.", "With self-interaction taken out, the study in r²SCAN traps a hole 1.31 eV from the valence-band top, at a charge of 0. Methods can differ by half an eV or more on such a carrier, even on one structure.", "These further numbers aren't settled. A state at a charge of 0 isn't counted, since a carrier is bound less than in r²SCAN with its self-interaction taken out. If it is counted, then by HSE06's own states, at 0 and −1, (0/−1) lies 0.57 eV above the valence-band top.", "No starting structure put a second hole into the first one's distortion, so a state with two may lie lower than any here, which would deepen its level or add one.", "HSE06 often makes so wide a gap too narrow, by a few tenths of an eV or, in the widest, by over 2 eV, so levels may lie further from one edge or both than is given, and one just inside the true gap may be missed."]}, "run_times": {"this_property": ["Our DFT code, r²SCAN single point (32 atoms, 36 k-points): 13 s on 16 vCPUs (Intel Xeon).", "Our DFT code, HSE06 single point with band energies (32 atoms, 18 k-points, bands at 1 k-point): 76 s on 16 vCPUs (Intel Xeon).", "Our DFT code, r²SCAN single point with band energies (32 atoms, 60 k-points, bands at 4 k-points): 10 s on 16 vCPUs (Intel Xeon).", "Our DFT code, r²SCAN DFPT Γ-point phonons, permittivity and Born charges with their ground state (32 atoms, 36 k-points, further k-points of its own for the field's response): 1.8 min on 16 vCPUs (AMD EPYC).", "pydefect, finite-size charge corrections, 19 runs: 2 s each on 4 vCPUs (Intel Xeon), summing to 38 s.", "Its runs, timed or not, include those on the perfect crystal, and the semilocal search for the defect's structures."]}}